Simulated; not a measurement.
{"formula": "Fe5O4F8", "space_group": "Cmmm", "property": "electric field gradients and quadrupole couplings", "method": {"name": "r²SCAN+U (U = 2.5 eV on Fe)", "program": "dft", "known_error": "In our tests on 74 crystals, none a known magnet or with a U, 83 quadrupole couplings lay typically 10% from the measured ones, but small ones can be far off, and in four salts with nearly degenerate d orbitals Fe's Mössbauer splittings were mostly 1.6 to 3 times too large."}, "notes": ["The gradients are for atoms at rest. Vzz is the tensor's principal value of largest size. A coupling is the size of eQVzz/h, for the isotope's tabulated quadrupole moment Q (Stone, IAEA, INDC(NDS)-0833, 2021). A site's number counts its element's sites in the structure's order.", "The gradients are those of the magnetic state, whose order, uneven filling of the orbitals or slight distortion can give a site a gradient or an asymmetry that the structure's symmetry forbids. Where it makes a site's atoms differ, the largest is given. An NQR line leaves out the hyperfine field of that order, which would split it.", "The remaining notes are on the crystal's structure and ground state.", "In our tests on five chlorides and bromides, the gap in r²SCAN with a U was up to 1.5 eV too narrow. We have tested no fluoride, whose gap may be several eV too narrow.", "r²SCAN+U can choose the wrong magnetic order, or give one to a crystal that really has none."], "caution": "Some of these results are doubtful; see the notes after them.", "structure": {"cell": {"a": 6.369, "b": 6.869, "c": 8.789}, "sites": [["Fe", "2a", 0, 0, 0], ["Fe", "4k", 0, 0, 0.327], ["Fe", "4l", 0, 0.5, 0.1804], ["O", "8o", 0.1958, 0, 0.156], ["F", "4h", 0.194, 0, 0.5], ["F", "4i", 0, 0.3091, 0], ["F", "8n", 0, 0.2889, 0.322]], "relaxed_in": "r²SCAN+U (U = 2.5 eV on Fe)", "starting_structure": "a calculated one from the Materials Project"}, "values": {"sites": {"Fe1": {"Vzz_1e21_V_per_m2": 6.96, "asymmetry": 0.31}, "Fe2": {"Vzz_1e21_V_per_m2": -5.26, "asymmetry": 0.54}, "Fe3": {"Vzz_1e21_V_per_m2": -6.78, "asymmetry": 0.4}, "O": {"Vzz_1e21_V_per_m2": -7.37, "asymmetry": 0.91, "Vzz_axis": "along b", "isotope": "17O", "quadrupole_coupling_size_MHz": 4.56, "highest_NQR_line_MHz": 1.23}, "F1": {"Vzz_1e21_V_per_m2": 7.15, "asymmetry": 0.88}, "F2": {"Vzz_1e21_V_per_m2": -9.73, "asymmetry": 0.48}, "F3": {"Vzz_1e21_V_per_m2": 11.1, "asymmetry": 0.15}}}, "ground_state": {"method": "r²SCAN+U", "program": "dft", "energy_above_hull_meV_per_atom": 63, "magnetic_order": "ferrimagnetic", "kind_of_order_is_decided_in_this_method": false}, "notes_on_the_results": {"notes": ["By Löwdin's projections, O's p orbital along the axis of Vzz holds 1.81 electrons, and the two across it 1.64 each on average. These counts move charge from anions to cations, so they compare only between sites with like neighbours, and to about 0.03 electron. In our tests an imbalance of under 0.2 electron followed the gradient poorly.", "Where the asymmetry is near 1, Vzz's sign and axis say little.", "The remaining notes are on the crystal's structure and ground state.", "Learned potentials relaxed some other structures of this formula and put them higher, and DFT didn't calculate them, so one may still be lower.", "The magnetic order is undecided, since the lowest states are too close to rank with confidence.", "The gap depends on the order: in r²SCAN+U and on the same k-points, another state, with opposed spins and no net moment, has a gap that is 0.10 eV wider.", "The electrons with a U may settle in several states, and this is the lowest that a search found in this cell."]}, "run_times": {"this_property": ["r²SCAN+U single point with electric field gradients (17 atoms, 240 k-points, spin-polarised): 23 s on 16 vCPUs (AMD EPYC).", "r²SCAN+U single point (17 atoms, 240 k-points, spin-polarised): 26 s on 16 vCPUs (AMD EPYC).", "Together these used 13 vCPU-minutes."]}}